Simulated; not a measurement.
{"formula": "Cs2TlCl4", "space_group": "I4/mmm", "property": "relaxed structure and formation energy", "method": {"name": "r²SCAN+rVV10", "program": "our DFT code"}, "notes": ["A learned potential took the relaxation's first steps, and DFT finished it. No distortion of lower symmetry was looked for, except any that an order of spins or orbitals brings, so the crystal may be unstable against one.", "The values with spin–orbit coupling rest on a further run, with no atom moved. All the others leave it out. In our tests on six compounds, our DFT code and VASP differed by 0.01 eV per atom on average in the coupling's effect on the formation energy.", "The hull is built from a list of measured and predicted phases of these elements, in the same method. Most of those were relaxed by a learned potential and then loosely by DFT, which in a few left the potential's cell as it was.", "Without spin–orbit coupling, which lowers free atoms of Tl, Pb, Bi and Po, the cohesive energy is too high.", "The states at the Fermi level are averaged over about 0.1 eV.", "A label such as Cl1 counts that element's sites, in the structure's order.", "The formation energy is relative to bcc Cs, hcp Tl and Cl₂ molecules.", "Our list of phases has no other structure of this formula, so none was compared."], "values": {"formation_energy_eV_per_atom": -1.791, "energy_above_hull_meV_per_atom": 50, "cohesive_energy_eV_per_atom": 3.1, "band_gap_eV": 0.0, "states_at_fermi_level_per_eV_per_atom": 0.12, "unenhanced_sommerfeld_coefficient_mJ_per_K2_per_mol_of_atoms": 0.29, "density_g_per_cm3": 4.04, "volume_Å3_per_atom": 35.98, "magnetic_order": "none", "formation_energy_with_spin_orbit_eV_per_atom": -1.774, "band_gap_with_spin_orbit_eV": 0.0, "states_at_fermi_level_with_spin_orbit_per_eV_per_atom": 0.12, "dimensions_of_bonding": 3, "is_polar": false, "nearest_neighbours_Å": {"Tl–Cl": 2.69, "Cs–Cl": 3.38}, "neighbours": {"Cs": "9 Cl (1 at 3.38, 4 at 3.65 and 4 at 3.83 Å)", "Tl": "6 Cl (4 at 2.69 and 2 at 2.83 Å) [TlCl₆ octahedron]", "Cl1": "2 Tl at 2.69 Å (180° apart) and 4 Cs at 3.65 Å", "Cl2": "1 Tl at 2.83 Å and 5 Cs (1 at 3.38 and 4 at 3.83 Å)"}, "lowest_mixture_of_other_formulas": [{"formula": "Cs3TlCl6", "space_group": "Pbcm", "share_of_atoms": 0.714, "formation_energy_eV_per_atom": -1.866, "structure_is_by_analogy": true}, {"formula": "CsCl", "space_group": "Pm-3m", "share_of_atoms": 0.143, "formation_energy_eV_per_atom": -2.341, "structure_is_from": "the Materials Project"}, {"formula": "TlCl", "space_group": "Pm-3m", "share_of_atoms": 0.143, "formation_energy_eV_per_atom": -1.214, "structure_is_from": "the Materials Project"}], "energy_above_that_mixture_meV_per_atom": 50}, "structure": {"cell": {"a": 5.386, "c": 17.367}, "sites": [["Cs", "4e", 0, 0, 0.358], ["Tl", "2a", 0, 0, 0], ["Cl", "4c", 0, 0.5, 0], ["Cl", "4e", 0, 0, 0.1632]], "relaxed_in": "r²SCAN+rVV10", "before_relaxation": {"source": "a calculated one from the Alexandria database", "space_group": "I4/mmm", "cell": {"a": 5.532, "c": 17.673}, "sites": [["Cs", "4e", 0, 0, 0.3572], ["Tl", "2a", 0, 0, 0], ["Cl", "4c", 0, 0.5, 0], ["Cl", "4e", 0, 0, 0.1624]]}}, "notes_on_the_results": {"notes": ["Through its 6 Cl, Tl shares corners with 4 Tl (Tl–Cl–Tl 180°). That count leaves out Cs.", "The relaxed crystal is itself among the listed phases, one from Alexandria.", "No moments survive from a start with parallel spins."], "on_the_method": {"known_error": "On compounds with a large volume per atom in our tests, it missed measured formation enthalpies by 0.06 eV per atom and volumes by 1.7% on average. Its competing phases and elements may have used any of our builds. Put on one zero, their energies agreed within 0.13 meV per atom in nine of ten, but about one magnetic run in fifty ended in another state."}}, "run_times": {"relaxation_and_ground_state": ["The learned potential PET-MAD, first guess at the structure, which DFT may not use (7 atoms): 13 s on 4 vCPUs (AMD EPYC).", "Our DFT code, r²SCAN+rVV10 single point, 3 runs (7 atoms): from 6 s (100 k-points, light settings) to 10 s (100 k-points, spin-polarised, light settings) on 4 vCPUs (Intel Xeon), summing to 24 s.", "Our DFT code, r²SCAN+rVV10 relaxation, 2 runs (7 atoms): 9 s (147 k-points, 6 steps) and 31 s (392 k-points, 5 steps) on 16 vCPUs (Intel Xeon).", "Our DFT code, r²SCAN+rVV10 single point with band energies (7 atoms, 200 k-points, bands at 87 k-points): 9 s on 16 vCPUs (Intel Xeon).", "Our DFT code, r²SCAN+rVV10 single point with density of states (7 atoms, 72 k-points, 576-point k-mesh for the density of states): 9 s on 4 vCPUs (Intel Xeon).", "Our DFT code, r²SCAN+rVV10+SOC single point with density of states (7 atoms, 72 k-points, 576-point k-mesh for the density of states): 14 s on 16 vCPUs (Intel Xeon).", "Together these used 20 vCPU-minutes."]}}